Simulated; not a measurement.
{"formula": "Sr2MgIn7", "space_group": "P-4m2", "property": "Bader charges", "method": {"name": "r²SCAN, with Bader's analysis of the density", "program": "our DFT code", "known_error": "In our tests on over 100 crystals, our DFT code's and VASP's mean charges of an element differed by 0.01 e in the median, and by about 0.3 e at most, in perchlorates, where our DFT code's match a calculation with all the electrons."}, "notes": ["Sites are numbered by element in the order of the structure's list, and are given only where an element's atoms differ by 0.05 e or more.", "A Bader charge is not an oxidation state: in a salt it's usually smaller, and in an alloy it also counts how the atoms share the space.", "Our own script averages the atoms' charges, and gives any maximum of the density on a bond between two like atoms of a non-metal or metalloid to those atoms.", "Electrons between the atoms, as in an electride, count as an atom's unless the density has a maximum there."], "structure": {"cell": {"a": 4.797, "c": 12.38}, "sites": [["Sr", "2g", 0, 0.5, 0.2523], ["Mg", "1a", 0, 0, 0], ["In", "1b", 0.5, 0.5, 0], ["In", "1c", 0.5, 0.5, 0.5], ["In", "1d", 0, 0, 0.5], ["In", "2g", 0, 0.5, 0.6385], ["In", "2g", 0, 0.5, 0.8635]], "relaxed_in": "r²SCAN", "starting_structure": "a calculated one from the Alexandria database"}, "values": {"mean_charges_e": {"Sr": 1.4, "Mg": 1.39, "In": -0.6}, "charges_of_unlike_sites_e": {"In1": -0.4, "In2": -0.23, "In3": -0.23, "In4": -0.48, "In5": -1.19}, "mean_basin_volumes_Å3": {"Sr": 22.6, "Mg": 9.3, "In": 32.9}}, "ground_state": {"method": "r²SCAN", "program": "our DFT code", "energy_above_hull_meV_per_atom": 4, "magnetic_order": "none"}, "run_times": {"this_property": ["Our DFT code, r²SCAN single point with Bader charges (10 atoms, 324 k-points): 34 s on 4 vCPUs (AMD EPYC)."]}}